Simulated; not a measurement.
{"formula": "Pb4ZrTi3O12", "space_group": "I4mm", "property": "Pockels effect", "method": {"name": "r²SCAN perturbation theory for χ⁽²⁾, the Raman tensors, the Born charges and the vibrations at Γ, in a clamped cell at 0 K and at low optical frequency", "program": "The DFT code, with our own scripts for combining those by Veithen, Gonze and Ghosez's formula", "known_error": "In our tests on ten bulk crystals with gaps over 1.5 eV in r²SCAN, a main entry was typically 16% from the measured one and 0.6 to 1.3 times it, but three or four times off against films of AlN and GaN, and other entries were rougher."}, "notes": ["r is in Voigt's notation, with x, y and z along a, b and c. Symmetry gives the entries that aren't listed, and all change sign in the inverted crystal.", "Each largest value is over all polarisations of the light and directions of the field. The field's sense, which isn't given, is the one that makes r positive, and its parts' signs follow that.", "A field E changes the refractive index n by −n³rE/2.", "Where a cation has a lone pair, as Pb, Bi and Sn can, r²SCAN can greatly overstate the polar distortion, as it did in PbTiO₃ and Sn₂P₂S₆.", "The values leave out spin–orbit coupling.", "The remaining notes are on the crystal's structure and ground state.", "The gap in r²SCAN is typically 20 to 30% too narrow, by our tests."], "values": {"largest_r_pm_per_V": 24.9, "largest_n3r_pm_per_V": 354, "largest_n3r_over_the_permittivity_along_the_field_pm_per_V": 6.91, "of_the_largest_r": {"light_polarised": "at θ = 46° from z, at any φ", "field": "at θ = 77° from z and at the light's φ", "electrons_part_pm_per_V": 1.97, "ions_part_pm_per_V": 22.9, "clamped_permittivity_along_the_field": 94.8, "vibrations_that_give_most": [{"frequency_cm-1": 77, "part_pm_per_V": 10.6, "kinetic_energy": "48% on O and 33% on Pb"}, {"frequency_cm-1": 207, "part_pm_per_V": 5.72, "kinetic_energy": "45% on O, 37% on Zr and 16% on Ti"}, {"frequency_cm-1": 155, "part_pm_per_V": 2.4, "kinetic_energy": "78% on Ti and 14% on Zr"}]}, "of_the_largest_n3r_over_the_permittivity": {"light_polarised": "at θ = 54° from z, at any φ", "field": "at θ = 16° from z and at the light's φ", "refractive_index": 2.433, "r_pm_per_V": 12.4, "electrons_part_pm_per_V": 1.55, "ions_part_pm_per_V": 10.8, "clamped_permittivity_along_the_field": 25.8, "vibrations_that_give_most": [{"frequency_cm-1": 77, "part_pm_per_V": 2.85, "kinetic_energy": "48% on O and 33% on Pb"}, {"frequency_cm-1": 159, "part_pm_per_V": 2.17, "kinetic_energy": "34% on Pb, 30% on O, 23% on Zr and 13% on Ti"}]}, "r_pm_per_V": {"r51": -24.2, "r13": -7.54, "r33": -3.84}, "electrons_parts_pm_per_V": {"r51": -1.82, "r13": -1.73, "r33": 0.07}, "ions_parts_pm_per_V": {"r51": -22.4, "r13": -5.81, "r33": -3.92}, "refractive_indices_for_light_polarised": {"across c": 2.456, "along c": 2.389}}, "structure": {"cell": {"a": 7.869, "c": 8.669}, "sites": [["Pb", "8c", 0.241, 0.241, 0], ["Zr", "2a", 0, 0, 0.2853], ["Ti", "2a", 0, 0, 0.7703], ["Ti", "4b", 0, 0.5, 0.2744], ["O", "2a", 0, 0, 0.0594], ["O", "2a", 0, 0, 0.5675], ["O", "4b", 0, 0.5, 0.0734], ["O", "8d", 0.2482, 0, 0.8185], ["O", "8d", 0.2601, 0, 0.3261]], "relaxed_in": "r²SCAN", "starting_structure": "an ordered model of a disordered alloy, made by putting other elements into a structure from the Materials Project or the Crystallography Open Database and relaxing it with the learned potential PET-OMat"}, "ground_state": {"method": "r²SCAN", "program": "dft", "energy_above_hull_meV_per_atom": 17, "magnetic_order": "none"}, "notes_on_the_results": {"notes": ["The electrons' response keeps r²SCAN's own gap, which is about 2.4 eV on its k-mesh, though a mesh can miss the band edges. The cell is clamped, as above its acoustic resonances, so the part that a piezoelectric strain adds is left out.", "The product n³r is largest for about the same light and field as r."]}, "run_times": {"this_property": ["r²SCAN DFPT Raman tensors and χ⁽²⁾ with their ground state (20 atoms, 4×4×4 k-mesh, further k-points of its own for the field's response): 2.0 min on 16 vCPUs (AMD EPYC).", "r²SCAN DFPT Γ-point phonons, permittivity and Born charges with their ground state (20 atoms, 75 k-points, further k-points of its own for the field's response): 69 s on 16 vCPUs (AMD EPYC).", "r²SCAN DFPT Γ-point phonons with their ground state (20 atoms, 6×6×6 k-mesh): 2.3 min on 16 vCPUs (AMD EPYC).", "Together these used 88 vCPU-minutes."]}}